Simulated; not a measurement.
{"formula": "Ni3(P2O7)2", "space_group": "P1", "property": "relaxed structure and formation energy", "method": {"name": "r²SCAN+U (U = 2.4 eV on Ni)", "program": "dft", "known_error": "On oxides and halides with a U in our tests, it missed measured formation enthalpies by 0.03 eV per atom and volumes by 1% on average. Its competing phases and elements may have used any of our builds. Put on one zero, their energies agreed within 0.13 meV per atom in nine of ten, but about one magnetic run in fifty ended in another state."}, "notes": ["A learned potential took the relaxation's first steps, and DFT finished it. No distortion of lower symmetry was looked for, except any that an order of spins or orbitals brings, so the crystal may be unstable against one.", "The hull is built from a list of measured and predicted phases of these elements, in the same method. Most of those were relaxed by a learned potential and then loosely by DFT, which in a few left the potential's cell as it was.", "The energies of the metals with a U, and of O₂, F₂ and Cl₂, each have a shift that is fitted to measured formation enthalpies.", "A label such as Ni1 counts that element's sites, in the structure's order.", "The formation energy is relative to Ni's fitted energy, black P (measured enthalpies usually start from red P or else from white P, which lies higher) and O₂'s fitted energy.", "Its gap is called direct or indirect in the zone of the magnetic cell, which is twice as large as the crystal's primitive cell and folds its bands.", "In our tests on oxides, the gap in r²SCAN with a U missed measured ones by 0.5 eV on average, and was about as often too wide as too narrow.", "r²SCAN+U can choose the wrong magnetic order, or give one to a crystal that really has none."], "caution": "Some of these results are doubtful; see the notes after them.", "structure": {"cell": {"a": 6.26, "b": 8.328, "c": 9.761, "alpha": 108.77, "beta": 92.19, "gamma": 91.98}, "sites": [["Ni", "1a", 0, 0, 0], ["Ni", "1a", 0.0432, 0.9756, 0.424], ["Ni", "1a", 0.3591, 0.3753, 0.5539], ["Ni", "1a", 0.657, 0.784, 0.6916], ["Ni", "1a", 0.7044, 0.7516, 0.1156], ["Ni", "1a", 0.8491, 0.3741, 0.0567], ["P", "1a", 0.0728, 0.32, 0.336], ["P", "1a", 0.168, 0.7005, 0.7589], ["P", "1a", 0.1909, 0.6715, 0.058], ["P", "1a", 0.512, 0.0739, 0.0563], ["P", "1a", 0.5276, 0.0531, 0.361], ["P", "1a", 0.6358, 0.4318, 0.7758], ["P", "1a", 0.8278, 0.6258, 0.3754], ["P", "1a", 0.8751, 0.1298, 0.7383], ["O", "1a", 0.008, 0.2303, 0.1775], ["O", "1a", 0.0217, 0.8069, 0.099], ["O", "1a", 0.0317, 0.7399, 0.4034], ["O", "1a", 0.0465, 0.0543, 0.6366], ["O", "1a", 0.0754, 0.21, 0.4352], ["O", "1a", 0.1133, 0.5004, 0.0648], ["O", "1a", 0.146, 0.5362, 0.6328], ["O", "1a", 0.2448, 0.648, 0.8928], ["O", "1a", 0.2924, 0.4152, 0.3737], ["O", "1a", 0.306, 0.0075, 0.966], ["O", "1a", 0.3465, 0.8023, 0.7151], ["O", "1a", 0.3502, 0.9545, 0.4021], ["O", "1a", 0.4007, 0.7284, 0.1401], ["O", "1a", 0.4195, 0.3311, 0.7315], ["O", "1a", 0.448, 0.0901, 0.2158], ["O", "1a", 0.5765, 0.2292, 0.4697], ["O", "1a", 0.5861, 0.2454, 0.0495], ["O", "1a", 0.6313, 0.5468, 0.6824], ["O", "1a", 0.657, 0.6976, 0.4772], ["O", "1a", 0.6696, 0.0217, 0.7087], ["O", "1a", 0.6849, 0.9409, 0.0153], ["O", "1a", 0.6926, 0.5165, 0.9364], ["O", "1a", 0.7327, 0.9551, 0.3234], ["O", "1a", 0.7507, 0.5741, 0.214], ["O", "1a", 0.8265, 0.3089, 0.721], ["O", "1a", 0.8903, 0.4499, 0.3927], ["O", "1a", 0.9542, 0.1768, 0.8992], ["O", "1a", 0.9659, 0.7969, 0.7952]], "relaxed_in": "r²SCAN+U (U = 2.4 eV on Ni)", "before_relaxation": {"source": "a calculated one from the Alexandria database", "space_group": "P-1", "cell": {"a": 6.352, "b": 8.495, "c": 10.009, "alpha": 109.21, "beta": 93.46, "gamma": 91.73}, "sites": [["Ni", "1a", 0, 0, 0], ["Ni", "1f", 0.5, 0, 0.5], ["Ni", "2i", 0.1451, 0.6232, 0.9426], ["Ni", "2i", 0.1948, 0.6005, 0.3652], ["P", "2i", 0.0238, 0.7519, 0.6811], ["P", "2i", 0.2209, 0.9474, 0.2776], ["P", "2i", 0.3151, 0.3251, 0.7028], ["P", "2i", 0.3378, 0.2991, 0.9994], ["O", "2i", 0.0324, 0.0697, 0.3306], ["O", "2i", 0.0977, 0.7943, 0.84], ["O", "2i", 0.1128, 0.4209, 0.7383], ["O", "2i", 0.1607, 0.8587, 0.1195], ["O", "2i", 0.1687, 0.4327, 0.0399], ["O", "2i", 0.1757, 0.3642, 0.3568], ["O", "2i", 0.1898, 0.6834, 0.5782], ["O", "2i", 0.2301, 0.8374, 0.3729], ["O", "2i", 0.2663, 0.1324, 0.0095], ["O", "2i", 0.2812, 0.1604, 0.5808], ["O", "2i", 0.3874, 0.2718, 0.8377], ["O", "2i", 0.4363, 0.0473, 0.3205], ["O", "2i", 0.4513, 0.6343, 0.9173], ["O", "2i", 0.4963, 0.4274, 0.6715]]}}, "values": {"formation_energy_eV_per_atom": -1.925, "energy_above_hull_meV_per_atom": 125, "band_gap_eV": 0.16, "gap_is_direct": false, "least_direct_gap_eV": 0.19, "density_g_per_cm3": 3.62, "volume_Å3_per_atom": 11.45, "magnetic_order": "antiferromagnetic", "kind_of_order_is_decided_in_this_method": true, "net_moment_μB_per_formula_unit": 0.0, "dimensions_of_bonding": 3, "is_polar": true, "nearest_neighbours_Å": {"P–O": 1.49, "Ni–O": 1.89}, "neighbours": {"Ni1 and Ni5": "6 O at 1.94 to 2.18 Å [NiO₆ octahedron, uneven bonds, angles 77 to 104°]", "Ni2 and Ni4": "5 O at 1.91 to 2.13 Å", "Ni3": "6 O (4 at 1.89 to 1.93 and 2 at 2.24 Å)", "Ni6": "6 O at 1.91 to 2.17 Å [NiO₆ octahedron, uneven bonds, angles 77 to 103°]", "P1, P2, P3, P4, P5, P6, P7 and P8": "4 O at 1.49 to 1.61 Å", "O1, O2, O21, O22, O23, O24, O27 and O28": "1 P at 1.51 to 1.55 Å and 2 Ni at 2.00 to 2.18 Å", "O3, O4, O6, O7, O9, O10, O11, O12, O13, O14, O16, O17, O19 and O20": "1 P at 1.49 to 1.54 Å and 1 Ni at 1.89 to 1.98 Å (P–O–Ni 99 to 143°)", "O5 and O18": "1 P at 1.52 to 1.53 Å and 2 Ni (1 at 1.92 to 1.95 and 1 at 2.24 Å)", "O8, O15, O25 and O26": "2 P at 1.57 to 1.61 Å (131 to 143° apart)"}, "shortest_distances_of_other_pairs_Å": {"Ni–Ni": 3.17}, "lowest_mixture_of_other_formulas": [{"formula": "Ni2P2O7", "space_group": "P2_1/c", "share_of_atoms": 0.524, "formation_energy_eV_per_atom": -2.1, "structure_is_from": "the Materials Project"}, {"formula": "NiP2O6", "space_group": "C2/c", "share_of_atoms": 0.429, "formation_energy_eV_per_atom": -2.218, "structure_is_from": "our own calculations"}, {"formula": "O2", "share_of_atoms": 0.048}], "energy_above_that_mixture_meV_per_atom": 125}, "notes_on_the_results": {"notes": ["The crystal's relaxation began in space group P-1 with 42 atoms in the primitive cell, and didn't keep that symmetry.", "Through its 5 to 6 O, each Ni shares edges with 0 to 2 Ni and 0 to 2 P, and corners with 0 to 2 Ni (Ni–O–Ni 112 to 121°) and 2 to 6 P. Through its 4 O, each P shares an edge with 0 to 1 Ni, and corners with 3 to 4 Ni and 1 P (P–O–P 131 to 143°).", "Another structure of this formula, one built by analogy with a form of Fe₃P₄O₁₄, in space group P-1, lies 25 meV per atom above the crystal.", "Occupations of the d shells' natural orbitals, out of 1 for each spin, with U = 2.4 eV on Ni: Ni6, majority 1.00 × 3, 0.99, 0.82 and minority 1.00 × 3, 0.20, 0.13; Ni3, majority 1.00 × 3, 0.99, 0.67 and minority 1.00 × 2, 0.98, 0.31, 0.17; Ni1, majority 1.00 × 3, 0.99, 0.97 and minority 1.00 × 2, 0.99, 0.14, 0.11; Ni5, majority 1.00 × 3, 0.99, 0.98 and minority 1.00 × 2, 0.98, 0.14, 0.11. Other sites are left out.", "The electrons with a U may settle in several states, and this is the lowest that a search found in this cell."]}, "run_times": {"relaxation_and_ground_state": ["The learned potential PET-OMat, first guess at the structure, which DFT may not use (42 atoms): 14 s on 4 vCPUs (Intel Xeon).", "r²SCAN+U single point, 69 runs: from 11 s (42 atoms, 45 k-points, light settings) to 11 min (84 atoms, 120 k-points, spin-polarised) on 16 vCPUs, summing to 1.9 h.", "r²SCAN+U search for the lowest filling of the orbitals, 3 runs (spin-polarised, light settings): from 1.7 min (84 atoms, 4 k-points) to 3.8 min (42 atoms, 8 k-points) on 16 vCPUs, summing to 8.7 min.", "r²SCAN+U relaxation, 10 runs: from 29 s (42 atoms, 90 k-points, 2 steps) to 16 min (84 atoms, 24 k-points, spin-polarised, 19 steps) on 16 vCPUs, summing to 65 min.", "r²SCAN+U single point with band energies, 2 runs (84 atoms, 120 k-points, spin-polarised): 8.1 min (bands at 52 k-points) and 15 min (bands at 109 k-points) on 16 vCPUs.", "Together these used 56 vCPU-hours."]}}